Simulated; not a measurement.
{"formula": "PdSO4", "space_group": "C2/c", "property": "relaxed structure and formation energy", "method": {"name": "r²SCAN", "program": "dft", "known_error": "On oxides and halides in our tests, it missed measured formation enthalpies by 0.07 eV per atom and volumes by 1% on average. Its competing phases and elements may have used any of our builds. Put on one zero, their energies agreed within 0.13 meV per atom in nine of ten, but about one magnetic run in fifty ended in another state."}, "notes": ["The hull is built from a list of measured and predicted phases of these elements, in the same method. Most of those were relaxed by a learned potential and then loosely by DFT, which in a few left the potential's cell as it was.", "In our tests the cohesive energies of 22 transition metals missed by 0.4 eV per atom on average, and a compound carries its elements' errors in proportion.", "A label such as O1 counts that element's sites, in the structure's order.", "The formation energy is relative to fcc Pd (ferromagnetic in r²SCAN, unlike the real metal; the moments lower that metal by about 10 meV per Pd atom), orthorhombic S₈ and O₂ molecules.", "The relaxed crystal is itself among the listed phases, one from the Materials Project.", "In our tests on compounds of Rh, Ir, Pd, Pt or Au with oxygen or a halogen, the gap in r²SCAN was typically 30 to 50% narrower than HSE06's, which may itself be too wide."], "values": {"formation_energy_eV_per_atom": -1.061, "energy_above_hull_meV_per_atom": 9, "cohesive_energy_eV_per_atom": 4.13, "band_gap_eV": 1.47, "gap_is_direct": true, "least_direct_gap_eV": 1.47, "density_g_per_cm3": 3.94, "volume_Å3_per_atom": 14.21, "magnetic_order": "none", "dimensions_of_bonding": 3, "is_polar": false, "nearest_neighbours_Å": {"S–O": 1.48, "Pd–O": 2.02}, "neighbours": {"Pd": "4 O (2 at 2.02 and 2 at 2.03 Å) [PdO₄ square, angles 86 to 94°]", "S": "4 O (2 at 1.48 and 2 at 1.49 Å)", "O1": "1 S at 1.49 Å and 1 Pd at 2.03 Å (S–O–Pd 122°)", "O2": "1 S at 1.48 Å and 1 Pd at 2.02 Å (S–O–Pd 127°)"}, "lowest_mixture_of_other_formulas": [{"formula": "PdS2O7", "space_group": "P2_1/c", "share_of_atoms": 0.833, "formation_energy_eV_per_atom": -1.104, "structure_is_from": "the Materials Project"}, {"formula": "PdO", "space_group": "P4_2/mmc", "share_of_atoms": 0.167, "formation_energy_eV_per_atom": -0.586, "structure_is_from": "the Materials Project"}], "energy_above_that_mixture_meV_per_atom": -43}, "structure": {"cell": {"a": 7.471, "b": 6.02, "c": 7.691, "beta": 99.67}, "sites": [["Pd", "4c", 0.25, 0.25, 0], ["S", "4e", 0, 0.0779, 0.25], ["O", "8f", 0.0135, 0.2173, 0.0932], ["O", "8f", 0.1682, 0.0577, 0.7856]], "relaxed_in": "r²SCAN", "before_relaxation": {"source": "a calculated one from the Materials Project", "space_group": "C2/c", "cell": {"a": 7.49, "b": 6.36, "c": 7.778, "beta": 100.7}, "sites": [["Pd", "4c", 0.25, 0.25, 0], ["S", "4e", 0, 0.0742, 0.25], ["O", "8f", 0.0154, 0.2078, 0.0949], ["O", "8f", 0.1701, 0.0541, 0.7905]]}}, "notes_on_the_results": {"notes": ["DFT reaches this structure both by itself and after a learned potential has taken the relaxation's first steps. No distortion of lower symmetry was looked for, except any that an order of spins or orbitals brings, so the crystal may be unstable against one.", "Through its 4 O, Pd shares corners with 4 S. Through its 4 O, S shares corners with 4 Pd.", "The crystal lies 9 meV per atom above another structure of this formula, one from OQMD in space group P4_2/m. That structure has a formation energy of −1.070 eV per atom and 13.8 Å³ per atom, and is listed with 12 atoms in its primitive cell. On its own mesh of k-points, that structure's gap is 1.9 eV in r²SCAN.", "No moments survive from a start with parallel spins.", "The band gap is direct, at the zone-boundary point k = (1, 0, 0). Here k is in the reciprocal axes of the conventional cell."]}, "run_times": {"relaxation_and_ground_state": ["r²SCAN single point, 3 runs (12 atoms): from 16 s (63 k-points, spin-polarised) to 29 s (240 k-points) on 4 vCPUs (Intel Xeon), summing to 61 s.", "r²SCAN relaxation, 3 runs (12 atoms): from 6 s (63 k-points, 2 steps) to 14 s (63 k-points, 9 steps) on 4 vCPUs (AMD EPYC), summing to 30 s.", "r²SCAN single point with band energies, 3 runs (12 atoms, 63 k-points): from 11 s (bands at 16 k-points) to 13 s (bands at 25 k-points) on 4 vCPUs (Intel Xeon), summing to 36 s.", "Together these used 8.5 vCPU-minutes."]}}